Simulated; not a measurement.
{"formula": "Sr6AuAs2N", "space_group": "P2_1/c", "property": "plasma frequency and Fermi velocity", "method": {"name": "r²SCAN+rVV10", "program": "The DFT code and BoltzTraP2 26.3.1", "known_error": "In our tests on 28 metals, its plasma frequencies missed the measured ones by 13% in the median and were mostly too high, most of all in the magnets Fe and FeSn, at 1.7 and 2.6 times the measured."}, "notes": ["BoltzTraP2 interpolated the bands from 750 irreducible k-points. The sums over the Fermi surface are at 300 K, without spin–orbit coupling. The plasma frequency is Drude's, unscreened. All electrons are taken to have one mean free path λ, which isn't calculated. Correlations that make electrons heavier are left out."], "caution": "Some of these results are doubtful; see the notes after them.", "values": {"plasma_frequency_eV": 0.45, "rms_fermi_velocity_1e5_m_per_s": 1.56, "resistivity_times_mean_free_path_1e-16_ohm_m2": 404, "lowest_plasma_frequency_eV": 0.31, "highest_plasma_frequency_eV": 0.63, "resistivity_times_mean_free_path_along_best_axis_1e-16_ohm_m2": 229, "resistivity_times_mean_free_path_along_worst_axis_1e-16_ohm_m2": 705}, "structure": {"cell": {"a": 7.261, "b": 7.983, "c": 12.249, "beta": 121.87}, "sites": [["Sr", "4e", 0.1425, 0.167, 0.4393], ["Sr", "4e", 0.2759, 0.7122, 0.4271], ["Sr", "4e", 0.4206, 0.0547, 0.2729], ["Au", "2a", 0, 0, 0], ["As", "4e", 0.1925, 0.1005, 0.7387], ["N", "2d", 0.5, 0, 0.5]], "relaxed_in": "r²SCAN+rVV10", "starting_structure": "a calculated one from the Alexandria database"}, "ground_state": {"method": "r²SCAN+rVV10", "program": "dft", "energy_above_hull_meV_per_atom": 101, "magnetic_order": "none"}, "notes_on_the_results": {"notes": ["The plasma frequency is 0.63 eV at 8° from the normal to the bc plane, 0.35 at 8° from c and 0.31 along b, with a root mean square of 0.45. On their own k-mesh, these sums have 0.098 states per eV and atom at the Fermi level.", "The resistivity times λ is 229 × 10⁻¹⁶ Ω m² at 4° from the normal to the bc plane, 607 at 4° from c and 705 along b, with a harmonic mean of 404.", "In this method it has few carriers, whose number rests on a slight overlap of the bands, so these figures are only rough.", "The remaining notes are on the crystal's structure and ground state.", "The ground state's bands, in r²SCAN+rVV10, touch or overlap only slightly, and that functional can close a real gap.", "Spin–orbit coupling takes the ground state's density of states at the Fermi level from 0.13 to 0.10 per eV per atom."]}, "run_times": {"this_property": ["r²SCAN+rVV10 single point with band energies, 7 runs (20 atoms, 80 k-points): from 25 s (bands at 108 k-points) to 1.9 min (bands at 320 k-points) on 16 vCPUs, summing to 7.8 min.", "BoltzTraP2, band interpolation and Boltzmann transport, 4 runs (20 atoms, 5 bands): from 2 s (42 irreducible k-points) to 3 s (750 irreducible k-points) on 4 vCPUs (AMD EPYC), summing to 10 s.", "Together these used 2.1 vCPU-hours."]}}